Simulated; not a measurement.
{"formula": "K6SrO4", "space_group": "P6_3mc", "property": "refractive index and optical absorption", "method": {"name": "r²SCAN by independent particles, moved to HSE06's gap, without excitons, local fields, phonons or spin–orbit coupling", "program": "dft", "known_error": "In our tests on 54 crystals with direct gaps over 1.2 eV, it missed the refractive index measured below the gap by 3% on average, while Abbe numbers were about a quarter too high, and absorption near the edge was often only half the measured."}, "notes": ["The onsets share the error of HSE06's gap. In our tests on 150 semiconductors to which it gave 1 to 4 eV, HSE06 missed the measured gap by 0.3 eV on average, and was up to about 1 eV too narrow in ionic ones.", "The remaining notes are on the crystal's structure and ground state.", "The gap in r²SCAN is typically 20 to 30% too narrow, by our tests."], "structure": {"cell": {"a": 8.909, "c": 6.697}, "sites": [["K", "6c", 0.138, 0.862, 0], ["K", "6c", 0.4626, 0.5374, 0.3219], ["Sr", "2b", "1/3", "2/3", 0.7222], ["O", "2b", "1/3", "2/3", 0.0727], ["O", "6c", 0.1876, 0.8124, 0.604]], "relaxed_in": "r²SCAN", "starting_structure": "a guess, made by putting other elements into another crystal's structure, and relaxing or resizing it with learned potentials"}, "values": {"refractive_index_at_long_wavelengths": 1.7, "electronic_permittivity": 2.89, "refractive_index_at_589_nm": 1.74, "birefringence_at_long_wavelengths": 0.003, "birefringence_at_589_nm": 0.004, "abbe_number": 21, "onset_of_direct_absorption_at_1_per_μm_eV": 3.66, "onset_above_band_gap_eV": 0.31, "onset_of_direct_absorption_at_10_per_μm_eV": 4.04, "direct_absorption_at_589_nm_per_μm": 0, "efficiency_of_an_ideal_solar_cell_0.5_μm_thick_by_direct_absorption_percent": 0.8}, "ground_state": {"method": "r²SCAN", "program": "dft", "energy_above_hull_meV_per_atom": 30, "magnetic_order": "none"}, "notes_on_the_results": {"notes": ["Every transition is moved up by 0.85 eV, which makes the least direct gap 3.35 eV, as in HSE06. That is also its band gap.", "The transition across r²SCAN's least direct gap, at Γ, is forbidden or nearly so: its Kane energy 2|p|²/m is under 0.01 eV. The first transition at that point whose mean Kane energy is 1 eV or more lies 0.40 eV higher.", "Direct absorption that is under 1 per μm, but can still matter in a thick piece, begins at the least direct gap of 3.35 eV.", "Some polarisation reaches 1 per μm at 3.59 eV, and at 3.71 eV all of them do, a spread of 0.12 eV. By axis, it is first reached at 3.71 eV across c and 3.59 eV along c.", "Up to 10 eV, the mean ε₂, smoothed by 0.1 eV, has peaks of 1.1 at 4.2 eV, 4.2 at 7.1 eV and 3.1 at 8.5 eV."]}, "run_times": {"this_property": ["HSE06 single point with band energies (22 atoms, 36 k-points, bands at 2 k-points): 53 s on 16 vCPUs (Intel Xeon).", "r²SCAN single point with independent-particle optics (22 atoms, 80 k-points, 186 bands, k·p interpolation between the k-points): 2.9 min on 4 vCPUs (Intel Xeon).", "r²SCAN single point with independent-particle optics (22 atoms, 80 k-points, 1 k-point for the optics, 51 empty bands): 51 s on 4 vCPUs (Intel Xeon).", "Together these used 29 vCPU-minutes."]}}